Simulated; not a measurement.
{"formula": "MnVCl4", "space_group": "Imma", "property": "altermagnetism and spin splitting", "method": {"name": "r²SCAN+U (U = 1.7 eV on Mn and 1 eV on V)", "program": "dft", "known_error": "Its classing of a given order agreed with a second analysis for all 137 antiferromagnets in our tests, so it is as sure as the calculated order and structure."}, "notes": ["These values belong to the calculated collinear order, which may well not be the real one, and another order would have others.", "The remaining notes are on the crystal's structure and ground state.", "In our tests on five chlorides and bromides, the gap in r²SCAN with a U was up to 1.5 eV too narrow.", "r²SCAN+U can choose the wrong magnetic order, or give one to a crystal that really has none."], "caution": "The crystal's structure or ground state is in some doubt; see the notes after the results.", "values": {"is_altermagnet": false, "largest_spin_moment_within_a_sphere_μB": 4.5, "best_other_order_less_best_altermagnet_meV_per_magnetic_atom": -1.4}, "structure": {"cell": {"a": 7.232, "b": 7.42, "c": 10.395}, "sites": [["Mn", "4a", 0, 0, 0], ["V", "4c", 0.25, 0.25, 0.25], ["Cl", "8h", 0, 0.0157, 0.2451], ["Cl", "8i", 0.2416, 0.25, 0.0089]], "relaxed_in": "r²SCAN+U (U = 1.7 eV on Mn and 1 eV on V)", "starting_structure": "a calculated one from the Alexandria database"}, "ground_state": {"method": "r²SCAN+U", "program": "dft", "energy_above_hull_meV_per_atom": 1, "magnetic_order": "antiferromagnetic", "kind_of_order_is_decided_in_this_method": false}, "notes_on_the_results": {"notes": ["In the calculated order, spins are opposed in all of the V–V pairs at 3.62 Å and in half of the Mn–V pairs at 3.67 Å. The real crystal's pattern can be another.", "It isn't an altermagnet, since a translation takes one spin's atoms to the other's, which makes the two spins' bands the same at every k-point. Of the orders that were searched, the best altermagnet lies 1.4 meV per Mn or V atom higher. That compares the best order of each sort on the structure and k-points of the search's rougher runs, and so leaves out what each gains by relaxing.", "The remaining notes are on the crystal's structure and ground state.", "The magnetic order is undecided, since the lowest states are too close to rank with confidence.", "In its magnetic order, a distortion shifts atoms by up to 0.02 Å, which is averaged out in the structure that is given."]}}